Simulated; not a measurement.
{"formula": "Rb3Bi2PaO9", "space_group": "P-3m1", "property": "refractive index and optical absorption", "method": {"name": "r²SCAN by independent particles, moved to HSE06's gap, without excitons, local fields, phonons or spin–orbit coupling", "program": "dft", "known_error": "In our tests on 54 crystals with direct gaps over 1.2 eV, it missed the refractive index measured below the gap by 3% on average, while Abbe numbers were about a quarter too high, and absorption near the edge was often only half the measured."}, "notes": ["The onsets share the error of HSE06's gap. In our three tests on gaps that end in an empty f level, HSE06 without spin–orbit coupling lay 0 to 1.1 eV above the measured optical gap.", "The remaining notes are on the crystal's structure and ground state.", "Few compounds of Pa have been made, so a missing competing phase is likelier than usual.", "The ground state's two gaps alone don't show whether spin–orbit coupling has inverted the bands.", "Where empty 5f levels set the gap, that in r²SCAN can be far narrower than a hybrid functional's, and we haven't tested it against measurement."], "caution": "Some of these results are doubtful; see the notes after them.", "structure": {"cell": {"a": 6.032, "c": 7.409}, "sites": [["Rb", "1a", 0, 0, 0], ["Rb", "2d", "1/3", "2/3", 0.3276], ["Bi", "2d", "1/3", "2/3", 0.8364], ["Pa", "1b", 0, 0, 0.5], ["O", "3e", 0.5, 0, 0], ["O", "6i", 0.1683, 0.8317, 0.6695]], "relaxed_in": "r²SCAN", "starting_structure": "a calculated one from the Alexandria database"}, "values": {"refractive_index_at_long_wavelengths": 2.5, "electronic_permittivity": 6.27, "refractive_index_at_589_nm": 2.42, "refractive_index_at_589_nm_by_polarisation": {"across c": 2.35, "along c": 2.56}, "birefringence_at_long_wavelengths": 0.308, "birefringence_at_589_nm": 0.212, "abbe_number": null, "onset_of_direct_absorption_at_1_per_μm_eV": 0.98, "onset_above_band_gap_eV": 0.05, "onset_of_direct_absorption_at_10_per_μm_eV": 2.33, "direct_absorption_at_589_nm_per_μm": 7.6, "efficiency_of_an_ideal_solar_cell_0.5_μm_thick_by_direct_absorption_percent": 28.8}, "ground_state": {"method": "r²SCAN", "program": "dft", "energy_above_hull_meV_per_atom": 30, "magnetic_order": "none"}, "notes_on_the_results": {"notes": ["Every transition is moved up by 0.75 eV, which makes the least direct gap 0.98 eV, as in HSE06. The band gap in HSE06 is 0.93 eV, and without phonons nothing is absorbed between the two.", "The transition across r²SCAN's least direct gap, at Γ, is weak: its Kane energy 2|p|²/m is 0.47 eV, as a mean over polarisations (0.71 across c and 0.00 along c). That is summed over the 2 transitions within about 0.03 eV of the lowest. The first transition at that point whose mean Kane energy is 1 eV or more lies 0.39 eV higher.", "Some polarisation reaches 1 per μm at 0.98 eV, and at 1.75 eV all of them do, a spread of 0.77 eV. By axis, it is first reached at 0.98 eV across c and 1.75 eV along c.", "Up to 8 eV, the mean ε₂, smoothed by 0.1 eV, has 5 peaks, of which the lowest in energy and the most prominent are 2.6 at 1.2 eV, 4.2 at 2.9 eV, 3.2 at 4.2 eV and 4.4 at 5.6 eV.", "Light of 589 nm lies above the direct gap, so the index there is the real part of a complex one, which we haven't tested and which can change fast with the wavelength. The mean index rises by 0.1109 from 656 to 486 nm, for an Abbe number of 12.8, which doesn't count, since the crystal absorbs at or near those wavelengths.", "Sunlight (AM1.5G) offers 51.8 mA/cm² above the band gap of 0.93 eV, of which a film 500 nm thick on a mirror, with no reflection at its front, absorbs 48.9 by direct transitions. With only the radiative loss of a perfect absorber with that gap, a film's efficiency would be 28.8%. That is as uncertain as the absorption near the edge.", "The shift exceeds the gap that it corrects, so the strength of the absorption near the edge is uncertain. If p, d or f levels of Bi and Pa form a band edge, spin–orbit coupling mixes them, which can brighten a weak or forbidden transition, though not one that parity forbids, and can shrink the spread between polarisations. r²SCAN misplaces the f levels of Pa, so the transitions from or to them are unreliable.", "Spin–orbit coupling, which is left out, narrows the least direct gap by 0.24 eV, and may move the onsets by as much. The absorption at 589 nm could then be much stronger."]}, "run_times": {"this_property": ["HSE06 single point with band energies, 2 runs (15 atoms, 100 k-points, bands at 4 k-points): 1.7 to 2.0 min each on 16 vCPUs (Intel Xeon).", "HSE06 single point (15 atoms, 100 k-points): 95 s on 16 vCPUs (Intel Xeon).", "r²SCAN single point with independent-particle optics (15 atoms, 144 k-points, 123 bands, k·p interpolation between the k-points): 1.8 min on 4 vCPUs (Intel Xeon).", "r²SCAN single point with independent-particle optics (15 atoms, 144 k-points, 1 k-point for the optics, 30 empty bands): 29 s on 4 vCPUs (Intel Xeon).", "Together these used 93 vCPU-minutes."]}}